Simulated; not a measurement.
{"material": "amorphous Zn₅₇Ga₄₃ oxide", "family": "amorphous oxide semiconductors", "design": {"base": "Zn", "second": "Ga", "second_percent": 43, "third": null, "third_percent": 0, "fourth": null, "fourth_percent": 0}, "nominal_atomic_percent": {"Ga": 19.41, "O": 54.85, "Zn": 25.73}, "method": "One cell of this glass, which learned potentials quenched from the melt and DFT then relaxed. One cell's values scatter about the glass's. Springs kept the hot anions from pairing. So fast a quench leaves more disorder than a real glass has, and the composition may really crystallise or unmix. VASP then calculated the cells in r²SCAN+rVV10 at one k-point, without spin. A cell counts as relaxed if no force is over 0.15 eV/Å. A learned potential proposes how the ions follow a strain or a field, and directions in which it slides are pinned. That can leave one cell's modulus a fifth too high. The moduli are Voigt's averages, an upper bound. Neighbours are counted within 1.32 times the cation's usual distance to its three nearest anions, and their means are over the cations. The mean bond length averages each kind of bond's median. The formation energy is from the elements' crystals and molecules, whose runs had their own cutoff and k-meshes, with no correction. The electrons' responses are plain r²SCAN's. ε∞ is from our DFT code, by perturbation theory on a 3×3×3 mesh, with the cells as VASP had relaxed them. The ions' part of κ is VASP's, with Born charges from a finite field at one k-point. The spectrum is VASP's, of independent electrons on a 3×3×3 mesh, with the empty bands raised by HSE06's shift. Tauc's line is fitted where α is 30,000 to 200,000 per cm, and no gap is given where it ends well below the cells' lowest transitions. The index is at 633 nm, from our DFT code's ε∞, with that spectrum's dispersion.", "check_against_measurements": {"summary": "Against measurements on dense films and bulk glasses of oxides and oxynitrides, this method's mean error, and its root-mean-square error in a change, were: density 1% low and 5% (45 cases); Young's modulus 18% low and 21% (29 cases); index 1% high and 3% (34 cases); dielectric constant κ 3% low and 37% (76 cases); Tauc gap 13% low and 23% (31 cases, and 1 with no value). Over amorphous materials of all sorts, they were 1% high and 2% for 50 bond lengths, and 1% high and 13% for 53 coordination numbers. No formation energy or thermal conductivity was compared. Those cases had ε∞ from VASP's finite field at one k-point, so the index and κ with our DFT code's ε∞ haven't been compared with measurements.", "properties": {"density": {"bar": "met", "least_change_taken_as_resolved": "12%"}, "Young's modulus": {"bar": "missed, with an error in a change of 21% (23% among films), against a bar of 11% and 64% for predicting no change", "least_change_taken_as_resolved": "26%"}, "refractive index": {"bar": "missed, with an error in a change of 4.1% among films, against a bar of 3.5% and 19% for predicting no change", "least_change_taken_as_resolved": "7%"}, "dielectric constant κ": {"bar": "missed, with an error in a change of 37% (45% among films), against a bar of 15% and 90% for predicting no change", "least_change_taken_as_resolved": "57%"}, "mean bond length": {"bar": "missed, with an error in a change of 2.7% among films, against a bar of 2% and 22% for predicting no change", "least_change_taken_as_resolved": "4%"}, "mean coordination number": {"bar": "missed, with an error in a change of 13% (15% among films), against a bar of 10% and 69% for predicting no change", "least_change_taken_as_resolved": "17%"}}}, "atoms_in_the_cell": {"Ga": 20, "O": 56, "Zn": 26}, "density_g_per_cm3": 5.239, "youngs_modulus_gpa": 96.1, "mean_coordination": 4.326, "mean_bond_length_angstrom": 1.941, "formation_energy_ev_per_atom": -1.77, "static_dielectric_constant": 11.239, "refractive_index": 1.98, "bulk_modulus_gpa": 96.76, "shear_modulus_gpa": 36.007, "electronic_dielectric_constant": 3.762, "hse06_gap_between_levels_at_gamma_ev": 2.936, "failures": [], "structure_from_the_learned_potential": {"cubic_cell_side_angstrom": 10.856, "positions_angstrom": {"Ga": [[4.766, 7.268, 0.876], [1.92, 6.461, 1.622], [5.335, 6.371, 9.073], [3.996, 10.041, 5.576], [3.95, 5.672, 6.31], [8.229, 5.481, 10.69], [3.232, 4.195, 3.487], [4.382, 7.197, 3.965], [4.233, 1.639, 1.734], [1.063, 3.162, 1.996], [10.062, 0.721, 6.175], [7.226, 2.617, 6.892], [7.595, 8.724, 10.821], [4.132, 2.339, 5.915], [3.328, 9.574, 2.461], [8.285, 8.951, 3.061], [8.695, 3.654, 2.158], [1.158, 6.611, 4.619], [7.123, 0.082, 5.135], [5.164, 1.74, 9.549]], "O": [[4.623, 10.79, 2.25], [10.262, 2.941, 3.02], [3.8, 2.173, 7.674], [8.117, 4.118, 6.517], [10.759, 5.336, 5.319], [5.468, 6.928, 2.536], [2.397, 1.737, 1.57], [10.313, 10.085, 7.209], [8.179, 0.974, 6.465], [5.841, 8.129, 10.594], [8.452, 7.115, 3.144], [10.753, 0.528, 4.465], [8.249, 6.954, 6.48], [7.353, 9.599, 1.584], [0.887, 6.49, 0.095], [5.791, 9.897, 5.916], [9.657, 1.486, 8.983], [2.904, 6.088, 3.757], [0.427, 8.199, 5.321], [2.279, 4.627, 1.806], [1.283, 4.281, 8.499], [4.72, 3.243, 2.71], [7.063, 5.826, 9.271], [3.822, 4.065, 5.309], [5.72, 1.786, 0.571], [10.85, 2.352, 6.389], [6.99, 4.679, 1.053], [9.352, 4.517, 9.483], [7.394, 1.09, 3.545], [0.088, 7.366, 7.964], [5.959, 2.17, 5.595], [7.743, 4.306, 3.673], [2.264, 6.486, 6.303], [0.169, 9.494, 10.37], [7.489, 9.776, 9.323], [8.868, 7.357, 0.074], [4.468, 0.058, 9.382], [4.458, 5.135, 7.953], [1.488, 1.128, 8.987], [1.802, 3.01, 3.825], [4.448, 5.812, 10.672], [3.146, 7.973, 1.455], [9.543, 4.985, 1.231], [5.277, 6.617, 5.418], [2.848, 9.713, 6.96], [3.898, 3.007, 10.223], [5.291, 7.833, 7.951], [6.724, 2.081, 8.596], [0.465, 3.008, 0.231], [3.432, 0.877, 4.99], [0.664, 7.098, 2.839], [3.649, 8.858, 4.171], [1.64, 10.222, 2.714], [9.828, 9.88, 2.491], [8.541, 1.996, 1.259], [8.237, 9.48, 4.813]], "Zn": [[6.94, 0.641, 1.559], [3.009, 0.369, 8.122], [0.355, 4.804, 10.251], [0.332, 2.598, 8.222], [0.684, 5.627, 7.263], [0.111, 3.436, 4.843], [6.489, 7.894, 6.418], [5.187, 4.087, 0.542], [6.392, 2.866, 3.818], [10.828, 10.723, 8.987], [3.187, 3.857, 8.606], [7.041, 5.872, 2.659], [9.894, 6.769, 1.855], [8.03, 0.548, 8.621], [8.288, 5.404, 7.895], [8.664, 5.491, 5.129], [9.624, 8.328, 6.568], [2.123, 1.993, 10.533], [0.204, 9.475, 3.985], [9.411, 2.62, 10.485], [9.416, 1.006, 2.983], [0.465, 9.91, 1.238], [5.509, 9.405, 8.989], [1.542, 8.364, 7.016], [1.788, 1.03, 3.936], [10.696, 7.696, 9.849]]}}, "structure_relaxed_by_dft": {"cubic_cell_side_angstrom": 10.814, "positions_angstrom": {"Ga": [[4.747, 7.257, 0.866], [1.925, 6.449, 1.605], [5.323, 6.357, 9.047], [3.972, 9.998, 5.589], [3.958, 5.662, 6.304], [8.204, 5.451, 10.633], [3.22, 4.184, 3.478], [4.386, 7.173, 3.96], [4.217, 1.645, 1.711], [1.048, 3.14, 1.997], [10.041, 0.716, 6.155], [7.239, 2.638, 6.858], [7.569, 8.692, 10.761], [4.131, 2.336, 5.921], [3.334, 9.556, 2.465], [8.238, 8.886, 3.062], [8.648, 3.627, 2.14], [1.169, 6.591, 4.6], [7.082, 0.1, 5.126], [5.12, 1.769, 9.469]], "O": [[4.647, 10.766, 2.257], [10.209, 2.916, 3.017], [3.822, 2.164, 7.695], [8.151, 4.12, 6.459], [10.717, 5.324, 5.284], [5.477, 6.954, 2.522], [2.377, 1.71, 1.576], [10.303, 10.03, 7.179], [8.165, 0.978, 6.44], [5.818, 8.082, 10.505], [8.43, 7.041, 3.188], [10.701, 0.51, 4.436], [8.212, 6.942, 6.451], [7.295, 9.531, 1.583], [0.899, 6.472, 0.078], [5.768, 9.873, 5.945], [9.603, 1.474, 8.929], [2.903, 6.076, 3.723], [0.42, 8.166, 5.308], [2.259, 4.609, 1.79], [1.274, 4.274, 8.47], [4.71, 3.252, 2.686], [7.055, 5.817, 9.213], [3.82, 4.053, 5.3], [5.702, 1.797, 0.547], [0.036, 2.337, 6.368], [6.97, 4.646, 1.039], [9.332, 4.497, 9.418], [7.36, 1.077, 3.521], [0.055, 7.317, 7.933], [5.954, 2.142, 5.578], [7.702, 4.28, 3.653], [2.269, 6.468, 6.284], [0.137, 9.45, 10.344], [7.479, 9.705, 9.233], [8.836, 7.319, 0.094], [4.455, 0.06, 9.364], [4.471, 5.09, 7.937], [1.469, 1.114, 8.952], [1.792, 3.008, 3.829], [4.421, 5.782, 10.648], [3.132, 7.974, 1.435], [9.528, 4.956, 1.217], [5.306, 6.568, 5.388], [2.826, 9.658, 6.968], [3.846, 3.003, 10.214], [5.22, 7.797, 7.886], [6.709, 2.112, 8.559], [0.446, 2.979, 0.225], [3.413, 0.877, 4.999], [0.665, 7.1, 2.821], [3.64, 8.828, 4.173], [1.639, 10.188, 2.72], [9.78, 9.808, 2.474], [8.501, 1.959, 1.245], [8.176, 9.422, 4.816]], "Zn": [[6.885, 0.619, 1.547], [2.986, 0.356, 8.11], [0.355, 4.783, 10.225], [0.321, 2.599, 8.206], [0.67, 5.596, 7.219], [0.087, 3.428, 4.832], [6.47, 7.89, 6.387], [5.159, 4.056, 0.56], [6.361, 2.85, 3.802], [10.767, 10.675, 8.964], [3.159, 3.871, 8.602], [6.994, 5.832, 2.64], [9.861, 6.741, 1.85], [7.968, 0.547, 8.567], [8.305, 5.42, 7.84], [8.631, 5.529, 5.058], [9.564, 8.315, 6.527], [2.097, 1.972, 10.497], [0.211, 9.418, 3.96], [9.355, 2.597, 10.431], [9.372, 0.984, 2.951], [0.481, 9.863, 1.243], [5.471, 9.371, 8.915], [1.501, 8.337, 7.009], [1.766, 1.035, 3.955], [10.633, 7.656, 9.806]]}}, "run_times": ["r²SCAN response to a field in our DFT code, 4 runs (102 to 104 atoms): 26 to 31 s each on one H100."]}